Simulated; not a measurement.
{"formula": "Ti6NiRh5", "space_group": "Immm", "property": "relaxed structure and formation energy", "method": {"name": "r²SCAN", "program": "dft", "known_error": "On magnetic metals in our tests, it missed measured formation enthalpies by 0.08 eV per atom and volumes by 2% on average. Its competing phases and elements may have used any of our builds. Put on one zero, their energies agreed within 0.13 meV per atom in nine of ten, but about one magnetic run in fifty ended in another state."}, "notes": ["A learned potential took the relaxation's first steps, and DFT finished it. No distortion of lower symmetry was looked for, except any that an order of spins or orbitals brings, so the crystal may be unstable against one.", "The hull is built from a list of measured and predicted phases of these elements, in the same method. Most of those were relaxed by a learned potential and then loosely by DFT, which in a few left the potential's cell as it was.", "In our tests the cohesive energies of 22 transition metals missed by 0.4 eV per atom on average, and a compound carries its elements' errors in proportion.", "The states at the Fermi level are averaged over about 0.1 eV.", "A label such as Ti1 counts that element's sites, in the structure's order.", "The formation energy is relative to ω-Ti (lower in r²SCAN than its usual form), ferromagnetic fcc Ni and fcc Rh.", "Our list of phases has no other structure of this formula, so none was compared."], "caution": "Some of these results are doubtful; see the notes after them.", "values": {"formation_energy_eV_per_atom": -0.712, "energy_above_hull_meV_per_atom": 39, "cohesive_energy_eV_per_atom": 5.71, "band_gap_eV": 0.0, "states_at_fermi_level_per_eV_per_atom": 1.07, "unenhanced_sommerfeld_coefficient_mJ_per_K2_per_mol_of_atoms": 2.53, "density_g_per_cm3": 8.21, "volume_Å3_per_atom": 14.5, "magnetic_order": "antiferromagnetic", "kind_of_order_is_decided_in_this_method": true, "net_moment_μB_per_formula_unit": 0.0, "dimensions_of_bonding": 3, "is_polar": false, "nearest_neighbours_Å": {"Ti–Rh": 2.62, "Ti–Ni": 2.65}, "neighbours": {"Ti1": "6 Rh (2 at 2.62, 2 at 2.69 and 2 at 2.71 Å), 2 Ni at 2.66 Å and 6 Ti (4 at 2.91, 1 at 3.33 and 1 at 3.42 Å)", "Ti2": "1 Ni at 2.65 Å, 7 Rh at 2.66 to 2.74 Å and 6 Ti (4 at 2.91 to 2.97 and 2 at 3.35 to 3.39 Å)", "Ni": "8 Ti (4 at 2.65 and 4 at 2.66 Å) and 4 Rh at 2.90 Å [cuboctahedron]", "Rh1": "8 Ti (4 at 2.66 and 4 at 2.69 Å) and 4 Rh at 2.95 Å", "Rh2": "8 Ti (2 at 2.62, 4 at 2.66 and 2 at 2.74 Å), 2 Ni at 2.90 Å and 2 Rh at 2.95 Å", "Rh3": "8 Ti (2 at 2.67, 4 at 2.68 and 2 at 2.71 Å) and 4 Rh at 2.95 Å"}, "lowest_mixture_of_other_formulas": [{"formula": "TiRh", "space_group": "Cmcm", "share_of_atoms": 0.722, "formation_energy_eV_per_atom": -0.814, "structure_is_by_analogy": true}, {"formula": "Ti2Rh", "space_group": "I4/mmm", "share_of_atoms": 0.167, "formation_energy_eV_per_atom": -0.667, "structure_is_from": "the Materials Project"}, {"formula": "TiNi3", "space_group": "P6_3/mmc", "share_of_atoms": 0.111, "formation_energy_eV_per_atom": -0.465, "structure_is_from": "the Materials Project"}], "energy_above_that_mixture_meV_per_atom": 39}, "structure": {"cell": {"a": 4.145, "b": 6.744, "c": 12.453}, "sites": [["Ti", "4g", 0, 0.2466, 0], ["Ti", "8l", 0, 0.2516, 0.3355], ["Ni", "2b", 0, 0.5, 0.5], ["Rh", "2c", 0.5, 0.5, 0], ["Rh", "4i", 0, 0, 0.1624], ["Rh", "4j", 0.5, 0, 0.331]], "relaxed_in": "r²SCAN", "before_relaxation": {"source": "a calculated one from the Alexandria database", "space_group": "Immm", "cell": {"a": 4.156, "b": 6.874, "c": 12.457}, "sites": [["Ti", "4g", 0, 0.2486, 0], ["Ti", "8l", 0, 0.2511, 0.3349], ["Ni", "2b", 0, 0.5, 0.5], ["Rh", "2c", 0.5, 0.5, 0], ["Rh", "4i", 0, 0, 0.1603], ["Rh", "4j", 0.5, 0, 0.3295]]}}, "notes_on_the_results": {"notes": ["DFT often gives a metal weak moments that the real one lacks, so this one's may not be real."]}, "run_times": {"relaxation_and_ground_state": ["The learned potential PET-OMat, first guess at the structure, which DFT may not use (12 atoms): 9 s on 4 vCPUs (AMD EPYC).", "r²SCAN single point, 4 runs (12 atoms): from 13 s (192 k-points, light settings) to 33 s (240 k-points, spin-polarised, light settings) on 4 vCPUs (AMD EPYC), summing to 90 s.", "r²SCAN single point, 7 runs (spin-polarised): from 13 s (24 atoms, 96 k-points, light settings) to 41 s (24 atoms, 120 k-points, light settings) on 16 vCPUs (AMD EPYC), summing to 3.2 min.", "r²SCAN relaxation, 3 runs (12 atoms, spin-polarised, 5 steps): from 26 s (243 k-points) to 49 s (480 k-points) on 16 vCPUs (AMD EPYC), summing to 1.7 min.", "r²SCAN single point with band energies (24 atoms, 240 k-points, bands at 120 k-points, spin-polarised): 1.7 min on 16 vCPUs (AMD EPYC).", "Together these used 1.9 vCPU-hours."]}}